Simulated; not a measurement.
{"formula": "Y2Mn4Zn3C3", "space_group": "C2/c", "property": "magnetic ground state among collinear orders", "method": {"name": "r²SCAN", "program": "dft", "known_error": "On metals of V to Ni other than oxides and halides in our tests, it told rightly whether a magnet has a net moment or is an antiferromagnet in 82 of 96, made strong magnets' net moments 14% too large on average, and gave moments to 13 of 22 that have no magnetic order. Its competing phases and elements may have used any of our builds. Put on one zero, their energies agreed within 0.13 meV per atom in nine of ten, but about one magnetic run in fifty ended in another state."}, "notes": ["The moments are spins alone, and a site's is that within a sphere whose radius is about 0.4 of its atom's shortest bond.", "A label such as Mn1 counts that element's sites, in the structure's order.", "Plain r²SCAN's moments in the antiferromagnetic metals that we tested were about right where the measured ones are large, but 1 to 2 μB too high where those are about 2 μB or less. Plain r²SCAN also gives moments, small or large, to many metals that have no magnetic order."], "caution": "Some of these results are doubtful; see the notes after them.", "structure": {"cell": {"a": 9.343, "b": 5.366, "c": 13.442, "beta": 102.39}, "sites": [["Y", "8f", 0.0413, 0.0778, 0.8833], ["Mn", "8f", 0.1111, 0.4108, 0.0755], ["Mn", "8f", 0.2276, 0.425, 0.4244], ["Zn", "4e", 0, 0.4274, 0.25], ["Zn", "8f", 0.2478, 0.1677, 0.251], ["C", "4c", 0.25, 0.25, 0], ["C", "8f", 0.0914, 0.2751, 0.4998]], "relaxed_in": "r²SCAN", "starting_structure": "a calculated one from the Open Quantum Materials Database"}, "values": {"magnetic_order": "antiferromagnetic", "kind_of_order_is_decided_in_this_method": true, "net_moment_μB_per_formula_unit": 0.0, "site_moments_μB": {"Mn1": [2.61, -2.61], "Mn2": [2.62, -2.62], "C2": [0.07, -0.07]}, "list_of_orders": [{"order": "the ground state's order (spins opposed in none of the Mn1–Mn2 pairs at 2.67 Å, all of the Mn1–Mn1 pairs at 2.71 Å and none of the Mn1–Mn2 pairs at 4.65 Å)", "energy_meV_per_magnetic_atom": -41}, {"order": "spins opposed in half of the Mn1–Mn2 pairs at 2.67 Å, half of the Mn1–Mn1 pairs at 2.71 Å and none of the Mn1–Mn2 pairs at 4.65 Å", "energy_meV_per_magnetic_atom": -26}, {"order": "spins opposed in 1/4 of the Mn1–Mn2 pairs at 2.67 Å, all of the Mn1–Mn1 pairs at 2.71 Å and 1/4 of the Mn1–Mn2 pairs at 4.65 Å", "energy_meV_per_magnetic_atom": -26}, {"order": "spins opposed in all of the Mn1–Mn2 pairs at 2.67 Å, all of the Mn1–Mn1 pairs at 2.71 Å and none of the Mn1–Mn2 pairs at 4.65 Å", "energy_meV_per_magnetic_atom": -23}, {"order": "parallel spins", "energy_meV_per_magnetic_atom": 0}]}, "ground_state": {"method": "r²SCAN", "program": "dft", "energy_above_hull_meV_per_atom": 17}, "notes_on_the_results": {"notes": ["By their coarse meshes of k-points, the list's energies can be several meV off.", "Spins are parallel out to 2.65 Å, and opposed in all of the Mn2–Mn2 pairs at 2.73 Å and in all of the Mn1–Mn1 pairs at 2.74 Å.", "This is the lowest state found from 60 collinear starts. The list's distances and energies, per Mn, are from rougher runs with fewer k-points, on the structure relaxed from parallel spins. With the two compared states relaxed and with the full k-points, this state lies 54 meV per Mn below parallel spins. The list leaves out further states, from −25 up."]}}